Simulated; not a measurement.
{"formula": "TiNb2O7", "space_group": "P1", "property": "spin–orbit splittings at the band edges", "method": {"name": "r²SCAN with spin–orbit coupling", "program": "dft", "known_error": "In our tests on 11 semiconductors with no atom heavier than tellurium, r²SCAN's split-off energies were typically 5% under the measured ones (in Carrier and Wei, arXiv:cond-mat/0403409), while its gaps are usually too narrow, and its spin splittings have had only one test against measurement (Sakano et al., arXiv:1205.3005)."}, "notes": ["The bands, and so the gap, were made self-consistent with spin–orbit coupling, with no atom moved.", "Coordinates of k are in the reciprocal axes of the conventional cell.", "The remaining notes are on the crystal's structure and ground state.", "The gap in r²SCAN is typically 20 to 30% too narrow, by our tests."], "values": {"r²SCAN_gap_without_the_coupling_eV": 2.6, "r²SCAN_gap_with_the_coupling_eV": 2.6, "valence_top_at": "zone-boundary point k = (0, 0.5, 0)", "conduction_bottom_at": "Γ", "valence_spin_splitting_meV": 0, "valence_spin_splitting_coefficient_α_eV_Å": "under 0.05", "conduction_spin_splitting_meV": 0, "conduction_spin_splitting_coefficient_α_eV_Å": "under 0.05"}, "structure": {"cell": {"a": 7.596, "b": 10.395, "c": 11.296, "alpha": 66.68, "beta": 80.31, "gamma": 79.5}, "sites": [["Ti", "1a", 0, 0, 0], ["Ti", "1a", 0.09, 0.6432, 0.0009], ["Ti", "1a", 0.3568, 0.2222, 0.3761], ["Ti", "1a", 0.4859, 0.3315, 0.7368], ["Ti", "1a", 0.5917, 0.6299, 0.0126], ["Ti", "1a", 0.7965, 0.0729, 0.7466], ["Nb", "1a", 0.044, 0.4879, 0.3581], ["Nb", "1a", 0.299, 0.0716, 0.7389], ["Nb", "1a", 0.3929, 0.6941, 0.7451], ["Nb", "1a", 0.4045, 0.3718, 0.0124], ["Nb", "1a", 0.428, 0.8642, 0.3731], ["Nb", "1a", 0.5015, 0.9967, 0.0039], ["Nb", "1a", 0.5365, 0.4885, 0.3744], ["Nb", "1a", 0.8519, 0.2131, 0.3892], ["Nb", "1a", 0.8874, 0.7116, 0.7405], ["Nb", "1a", 0.9064, 0.3718, 0.014], ["Nb", "1a", 0.933, 0.8576, 0.3578], ["Nb", "1a", 0.9824, 0.3363, 0.7343], ["O", "1a", 0.0076, 0.4155, 0.5598], ["O", "1a", 0.0308, 0.1042, 0.777], ["O", "1a", 0.0489, 0.8209, 0.9901], ["O", "1a", 0.071, 0.5501, 0.1757], ["O", "1a", 0.0921, 0.2677, 0.3766], ["O", "1a", 0.1309, 0.6885, 0.7964], ["O", "1a", 0.1471, 0.4245, 0.995], ["O", "1a", 0.1893, 0.8544, 0.3795], ["O", "1a", 0.2442, 0.2827, 0.7497], ["O", "1a", 0.2579, 0.0193, 0.9535], ["O", "1a", 0.3021, 0.4344, 0.3711], ["O", "1a", 0.3199, 0.157, 0.5655], ["O", "1a", 0.341, 0.8847, 0.7584], ["O", "1a", 0.3581, 0.6022, 0.9715], ["O", "1a", 0.3821, 0.2906, 0.1874], ["O", "1a", 0.4019, 0.0411, 0.3894], ["O", "1a", 0.4171, 0.7538, 0.572], ["O", "1a", 0.4329, 0.4846, 0.7899], ["O", "1a", 0.4577, 0.2204, 0.9568], ["O", "1a", 0.4683, 0.9523, 0.1782], ["O", "1a", 0.489, 0.6699, 0.3602], ["O", "1a", 0.5089, 0.4105, 0.5646], ["O", "1a", 0.5318, 0.1024, 0.7777], ["O", "1a", 0.5486, 0.8166, 0.9936], ["O", "1a", 0.57, 0.5482, 0.181], ["O", "1a", 0.5917, 0.2667, 0.3781], ["O", "1a", 0.6308, 0.6885, 0.7926], ["O", "1a", 0.6458, 0.4268, 0.9962], ["O", "1a", 0.6932, 0.8424, 0.3799], ["O", "1a", 0.7422, 0.2829, 0.7512], ["O", "1a", 0.7587, 0.0199, 0.9517], ["O", "1a", 0.8007, 0.4383, 0.3711], ["O", "1a", 0.8214, 0.1572, 0.5728], ["O", "1a", 0.8392, 0.8919, 0.7567], ["O", "1a", 0.8579, 0.6032, 0.9727], ["O", "1a", 0.883, 0.2901, 0.188], ["O", "1a", 0.8921, 0.035, 0.3902], ["O", "1a", 0.919, 0.758, 0.5703], ["O", "1a", 0.9322, 0.4894, 0.7892], ["O", "1a", 0.9565, 0.2219, 0.9565], ["O", "1a", 0.965, 0.9528, 0.1721], ["O", "1a", 1.0054, 0.6673, 0.3586]], "relaxed_in": "r²SCAN", "starting_structure": "a calculated one from the Materials Project"}, "ground_state": {"method": "r²SCAN", "program": "dft", "energy_above_hull_meV_per_atom": 5, "magnetic_order": "none"}, "notes_on_the_results": {"notes": ["Without the coupling, neither edge is a threefold level that lies clear of the other bands, so no split-off energy is given.", "Spins at the valence edge: the band's two branches lie within 1 meV of each other. Near the zone-boundary point k = (0, 0.5, 0) they have no splitting that is linear in k, or one with a coefficient under 0.05 eV Å.", "Spins at the conduction edge: the band's two branches lie within 1 meV of each other. Near Γ they have no splitting that is linear in k, or one with a coefficient under 0.05 eV Å."]}, "run_times": {"this_property": ["r²SCAN+SOC single point with band energies (60 atoms, 12 k-points, with a search for the band edges over many further k-points): 19 min on 16 vCPUs (Intel Xeon)."]}}